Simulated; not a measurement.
{"material": "amorphous Ge₄₉Te₅₁", "nominal_atomic_percent": {"Ge": 49.0, "Te": 51.0}, "how_its_cells_were_made": "A learned potential (a NEP) cooled 6 melts of about 100 atoms (starting temperature 1200 K) at 0.7 to 2.1 K/ps, under 0.3 GPa, and another, PET-MAD, annealed them. VASP, in r²SCAN+rVV10 without spin, then relaxed each glass's atoms and volume at 0 K. The melts were cooled under a load, which was chosen to bring six trial glasses near their measured densities. So fast a quench leaves more disorder than a real glass has, and the composition may really crystallise or unmix.", "remarks": ["Some of these results are doubtful; see the notes after them."], "cell": "Number 1 of 5. One cell's values scatter about the glass's.", "atoms_in_the_cell": {"Ge": 49, "Te": 51}, "structure": {"method": "A learned potential's quench, last relaxed in r²SCAN+rVV10 by our DFT code.", "cubic_cell_side_angstrom": 14.503, "positions_angstrom": {"Ge": [[11.94, 12.83, 3.45], [9.35, 10.78, 12.57], [12.48, 3.26, 8.01], [10.87, 10.58, 6.54], [11.86, 5.06, 11.72], [12.77, 12.27, 12.7], [2.86, 4.6, 1.29], [0.06, 1.99, 7.29], [7.23, 8.85, 5.78], [14.09, 0.06, 12.63], [9.02, 7.83, 14.26], [10.33, 2.83, 6.76], [4.9, 8.96, 8.54], [6.11, 2.97, 7.67], [8.09, 6.07, 12.74], [4.11, 12.78, 3.67], [4.11, 4.7, 13.1], [9.44, 0.72, 5.83], [0.47, 8.77, 4.92], [11.12, 6.32, 5.49], [1.06, 2.06, 10.74], [2.37, 8.83, 8.18], [6.05, 7.01, 1.81], [13.74, 3.51, 1.3], [13.73, 12.75, 1.64], [2.48, 6.09, 8.62], [10.44, 0.33, 3.56], [0.08, 11.57, 7.76], [1.99, 1.14, 1.51], [7.4, 6.21, 10.28], [8.45, 0.78, 9.88], [11.11, 8.48, 12.97], [6.33, 13.66, 6.32], [14.11, 0.83, 5.05], [0.91, 6.58, 13.23], [10.89, 4.57, 0.97], [3.18, 0.02, 11.61], [6.59, 2.23, 11.27], [5.93, 13.07, 13.54], [13.08, 3.11, 10.5], [10.28, 0.21, 14.07], [6.83, 9.56, 3.32], [2.59, 10.9, 12.93], [11.94, 14.17, 9.0], [4.07, 1.87, 4.74], [13.62, 8.93, 10.23], [4.08, 6.77, 5.09], [3.89, 8.02, 0.76], [12.14, 9.06, 2.08]], "Te": [[2.22, 3.13, 8.31], [5.03, 1.26, 13.22], [0.31, 0.03, 9.06], [8.84, 1.13, 1.71], [1.08, 13.89, 3.4], [9.62, 8.13, 6.86], [5.88, 6.84, 7.1], [12.77, 5.78, 7.47], [9.34, 6.57, 2.0], [11.62, 11.81, 10.34], [9.68, 3.96, 12.97], [6.98, 1.75, 5.31], [4.61, 0.68, 2.37], [12.52, 6.32, 14.04], [1.86, 13.45, 13.78], [12.91, 6.94, 3.68], [12.77, 13.23, 5.91], [13.05, 0.99, 0.46], [11.34, 1.21, 11.12], [9.11, 13.48, 7.68], [0.36, 6.4, 10.3], [14.48, 10.28, 2.63], [6.86, 12.34, 3.86], [9.32, 4.51, 4.93], [12.23, 2.31, 3.94], [5.23, 4.54, 10.54], [10.5, 10.61, 3.8], [10.97, 12.13, 0.22], [8.59, 9.77, 10.11], [13.59, 9.72, 13.03], [5.67, 0.71, 9.15], [1.59, 6.94, 1.63], [7.5, 9.9, 14.33], [1.37, 3.31, 3.14], [13.23, 9.29, 7.01], [3.86, 10.64, 0.79], [6.4, 10.78, 7.38], [5.02, 5.04, 3.38], [4.19, 9.1, 3.9], [4.58, 12.1, 11.36], [1.72, 6.08, 5.94], [1.38, 10.47, 10.03], [3.59, 14.09, 6.07], [8.27, 13.3, 12.17], [6.43, 4.92, 14.49], [10.74, 7.23, 10.61], [3.57, 7.38, 12.64], [2.18, 10.74, 6.28], [8.69, 3.38, 8.74], [0.96, 3.85, 13.6], [6.19, 8.62, 10.92]]}}, "density": {"method": "The volume that VASP's r²SCAN+rVV10 gave after the learned potential's quench.", "known_error": "It was about 4% under the measured density in 32 chalcogenide glasses and films.", "g_per_cm3": 5.48}, "thermal_conductivity": {"method": "Calculated by the harmonic theory of Allen and Feldman, in r²SCAN+rVV10 without spin, by our plane-wave PAW DFT code. That relaxed the cell's atoms again at its volume, to 0.003 eV/Å, and found its force constants by perturbation theory, at 300 eV and Γ. They were interpolated to 4×4×4 wavevectors. The long-ranged forces of the Born charges are left out in this cell, where the filled and empty levels at that k-point, which may be a defect's, lie within 0.5 eV, and the levels there are smeared by 0.05 eV. A mode's diffusivity sums its couplings to the others by the heat flux, and we gave that sum's delta function a Gaussian's standard deviation of 0.32 meV, which is four spacings of the lower half of the modes. The modes have Bose–Einstein statistics, and the structure is frozen at every temperature. Anharmonicity, the long free paths of sound waves, any electrons' heat and a film's interfaces are left out.", "known_error": "It usually reads low, and it failed its check on changes. For about 35 chalcogenide glasses and films at room temperature, it gave a median of about 0.75 of the measured value, and 0.6 to 1.15 for eight in ten. Most bulk selenides read about 0.7, as did Ge₂Sb₂Te₅, the best-measured film, while one laboratory's films and two Te-rich glasses mostly read high. It followed the changes among bulk Ge–Ga–Se glasses, but among like tellurides it did worse than assuming none. Other temperatures are unchecked, and many such glasses soften or crystallise below 600 K.", "at_300_k_w_per_m_k": 0.161, "along_x_y_and_z_at_300_k_w_per_m_k": [0.165, 0.164, 0.155], "by_temperature_w_per_m_k": {"100 K": 0.149, "150 K": 0.156, "200 K": 0.159, "250 K": 0.161, "300 K": 0.161, "400 K": 0.162, "500 K": 0.163, "600 K": 0.163}}, "notes_on_the_results": {"remarks": ["2 of the 6 melts showed Bragg peaks at first, and ended amorphous only when cooled again, faster.", "1 of the 6 melts ended with crystallites or stacked layers, and is left out."]}, "run_times": ["r²SCAN+rVV10 relaxation, perturbation theory and Allen–Feldman sums in our DFT code (100 atoms): 921 s on 16 vCPUs (AMD EPYC)."]}